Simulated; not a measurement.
{"property": "adsorption energy beyond DFT", "adsorbate": "H2S", "adsorbate_name": "hydrogen sulfide", "adsorbate_formula": "H2S", "surface": "bare Cu(100)", "series": ["Adsorption of the hydrides of Si, P, S and Cl on bare Cu(100), changing the element", "Adsorption of H2S on bare Cu, changing the face"], "definition": "The energy of the slab with one adsorbate, less those of the relaxed clean slab and the free adsorbate, so that a negative one means binding. It has no zero-point, thermal or spin–orbit term.", "slab": "The slab was cut from the bulk crystal, with 4 atomic layers. The lowest 2 are held at the bulk's places. Its cell has 64 Cu, and one adsorbate on one side, which is 0.99 per nm².", "structures": "A value beyond DFT is from single points on r²SCAN+rVV10's lattice and structures, and not at its own minimum. The structure with the adsorbate is the lowest found in which it stays whole, from poses that learned potentials proposed. Its S is bonded to 1 Cu of the surface.", "methods": {"RPA": "Exact exchange and the RPA's correlation on PBEsol's orbitals, with PAW, cutoffs of 570 eV for the orbitals and 200 eV for the response, and the DFT code's own corrections for that cutoff and for the mesh. It takes the whole slab, without spin, in a cell 22 Å high, with a shifted 2×2 mesh, and the free adsorbate in a box. The slab has Fermi–Dirac smearing of 0.1 eV.", "the functionals": "Plane-wave PAW DFT, with a dipole correction and Gaussian smearing of 0.2 eV, extrapolated to none. r²SCAN+rVV10 relaxed the slabs at a cutoff of 570 eV with a shifted 2×2 mesh, and their energies are single points with a shifted 4×4 mesh. rev-vdW-DF2, vdW-DF2 and RPBE each relaxed the lowest structure and its references again, with no search of its own (so a looser form may be lower in it) and with the slab scaled to its own lattice, at 510 eV (570 for vdW-DF2). The free adsorbate is in a box, at Γ with 0.01 eV of smearing. The DFT code's cutoffs are the middle of a smooth edge, and its single points have its search for lower electronic states. The slab's runs have no spin."}, "known_errors": {"beyond DFT": "Against 16 measured energies of NH₃ and small organic molecules on Cu, Ag, Au and Pt, RPA erred by 0.12 eV (18%) on average, and missed our marks for changes between like cases; r²SCAN+rVV10 erred by 0.22 eV (31%) in the same cases. In tests of convergence alone, a finer mesh or a higher response cutoff moved the RPA by 0.01 eV (1%) on average.", "the functionals": "Against 16 measured energies of NH₃ and small organic molecules on Cu, Ag, Au and Pt, r²SCAN+rVV10 failed our check. It missed them by 0.22 eV on average (31% of their mean), always binding too strongly, and changes between like cases by 0.22 eV (42%). The other methods' errors in the energies were 11% in rev-vdW-DF2, 34% in vdW-DF2 and 55% in RPBE (4 cases). Against the RPA on its own structures, on Cu, Ru, Mo and TiN, r²SCAN+rVV10 bound molecules more strongly by 0.42 eV on average (44%, in 38 cases), and atoms and radicals by 0.45 eV (12%, in 17). rev-vdW-DF2 did so by 21% and 13%. In 70 random cases, two searches that were at least as thorough as this one differed by over 0.05 eV in five (by up to 1.2 eV, or about 50%), and in a sixth only one of them found a minimum with the molecule whole. So a lower structure is missed in a few per cent or more. In 25 cases, 1.3 to 2 times the area moved the energy by 0.02 eV on average (1%), and 0.19 at most. On ten metallic faces two more held layers moved CO's and O's energies by 0.06 eV on average (2%), and by 0.13 at most."}, "adsorption_energy_eV": {"RPA": -0.37, "r²SCAN+rVV10": -0.67, "rev-vdW-DF2": -0.54, "vdW-DF2": -0.33, "RPBE": -0.11}, "agreement": "All the methods agree on the sign.", "structure": {"about": "In Å, from the slab's nearest atom, with z along the outward normal.", "cell_ang": [[10.07, 0.0, 0.0], [0.0, 10.07, 0.0], [0.0, 0.0, 22.0]], "adsorbate": ["S 0.01 -0.02 2.34", "H -1.29 -0.18 2.64", "H -0.03 1.30 2.64"], "nearest_atoms_of_the_slab": ["Cu 0.00 0.00 0.00", "Cu 0.00 2.55 -0.14", "Cu -2.55 0.00 -0.14", "Cu 0.00 -2.55 -0.14", "Cu 2.55 0.00 -0.14", "Cu -2.52 -2.52 -0.14", "Cu -2.52 2.52 -0.14", "Cu 2.52 2.52 -0.14", "Cu 2.52 -2.52 -0.14", "Cu 1.25 -1.25 -1.85"]}, "run_times": ["the RPA on PBEsol's orbitals, in the DFT code (67 atoms): 163 s on one H100.", "the RPA on PBEsol's orbitals, in the DFT code, 2 runs (3 to 64 atoms): 19 to 145 s each on one H200."]}